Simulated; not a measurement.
{"material": "amorphous SiO₂/largely crystalline HfO₂ with an oxide layer of 50% B and 50% Dy", "family": "dipole layers between amorphous silica and largely crystalline hafnia", "design": {"dopant": "B", "codopant": "Dy", "share": 50}, "added_cations_1e14_per_cm2": {"B": 3.63, "Dy": 3.63}, "method": "Learned potentials made this structure. NEP89 quenched the two films, and PET-MAD relaxed them, and then, with every mass set to 25 u, melted the middle of the stack at 5000 K, held it at 3200 K for 4.5 ps, cooled it to 1400 K in 9 ps and then to 100 K, and relaxed it. r²SCAN in our DFT code at 500 eV (PAW, Γ point, dipole correction) then relaxed it for up to 12 steps, towards 0.12 eV/Å. Atoms tagged 0 stayed where the potentials put them, and those tagged 2 moved as one body. The undoped stacks' and crystalline oxides' values were calculated beforehand in our DFT code, with the same PAW files. A threshold shift is the vacuum step of a blank, which is the same stack with a layer of HfO₂, less this stack's. The learned potential is poor for open 4f shells, so it melted Y in place of Dy, and only the DFT relaxation tells the two apart. There Dy is trivalent, with its 4f electrons held in the core, so their levels are left out of the gap.", "check_against_measurements": "This method missed its check: for six elements, differences between mean shifts were 0.32 V off, where 0.25 was allowed and predicting no change gives 0.44. That supports a large change's direction, and not its size. The other quantities are unchecked. No measured shift was compared for B. Measured with Dy alone, in other stacks: about −0.25 V from a 1 nm cap, of which an unknown share reached the interface (Van Elshocht et al., Journal of Vacuum Science and Technology B 27, 209, 2009).", "limits": "There is no silicon channel, gate metal or fixed charge, and the layer was put at the interface by hand. The potentials have no explicit long-range electrostatics. PET-MAD's energies favour large dipoles more than r²SCAN's do, so it probably exaggerates differences between layers. The slab's free faces can set its gap. The melt's height is fixed by an assumed volume for each oxide, which the added thickness mostly repeats.", "note": "This is one small glass. Its step scatters from glass to glass by 0.6 to 1.2 V, depending on the layer, so only the mean of many is a prediction. A state's shares are as our DFT code divides it among the atoms, and another division would give other shares.", "caution": "Some of these results are doubtful; see the notes after them.", "zero_of_the_shifts": "The blank only adds HfO₂ to HfO₂, which should shift nothing, yet its vacuum step lies 0.26 ± 0.05 V from that of the stack with no layer, for an unknown cause. So the zero of these shifts is unsure by about that much, and those from the blank were mostly more negative than the measured ones.", "threshold_shift_of_all_cells_V": {"mean": -0.361, "standard_error": 0.077, "cells": 128, "mean_from_the_stack_with_no_layer": -0.097}, "r2SCAN": {"vacuum_step_hafnia_less_silica_eV": -0.572, "slab_gap_eV": 4.418, "highest_filled_state_shares": {"O": 0.95, "Si": 0.0, "Hf": 0.05, "Dy": 0.0, "B": 0.0}, "lowest_empty_state_shares": {"O": 0.64, "Si": 0.2, "Hf": 0.11, "Dy": 0.04, "B": 0.02}, "threshold_shift_V": -1.072, "largest_force_left_eV_per_angstrom": 0.536, "dopants": {"B": {"effective_coordination_number": 2.97, "oxygen_bond_angstrom": 1.374, "share_of_its_oxygens_on_Si": 0.2, "share_of_its_oxygens_on_Hf": 0.5}, "Dy": {"effective_coordination_number": 4.54, "oxygen_bond_angstrom": 2.198, "share_of_its_oxygens_on_Si": 0.2, "share_of_its_oxygens_on_Hf": 0.73}}, "Si_O_Si_bridges": 45, "oxygens_on_one_Si": 6, "O_O_bonds": 0}, "structure_from_the_learned_potentials": {"cell_angstrom": [10.5, 10.5, 29.0], "elements": "O O O O O O Si Si Si O O O Si O Si Si Si Si O O O O O Si O O O Si O O Si O O O Si O O O Si O O Si O O O O O Si Si O Si O O O O O Si O O Si O Si O Si Si Si O O Si O O O O Hf Hf O Hf Hf O O Hf O O O Hf O O O O O O O Hf O Hf O O O O O Hf Hf O O O Hf Hf Hf O Hf O Hf O O O Hf O Hf O O O O O Hf O O O O O Hf O O Hf O Hf O O O Hf O O Hf Hf O Dy O O O O Dy B Dy O B O O B O O B O O O Dy", "tags": "11001100000011010001100001110101101101101100000100001011100001010101011112222112122221212122212121222122211211112112121221211112221211111111221211111111111111111111", "positions_angstrom": [[0.67, 5.838, 12.214], [3.113, 5.749, 10.867], [2.245, 6.961, 6.027], [9.739, 0.756, 5.24], [0.261, 1.436, 10.812], [6.827, 10.271, 10.442], [4.377, 3.445, 6.808], [8.325, 4.834, 6.588], [2.793, 5.748, 6.955], [3.972, 4.904, 6.176], [1.731, 2.239, 8.878], [9.006, 8.667, 5.568], [5.828, 1.245, 14.09], [3.934, 9.506, 12.714], [6.05, 4.673, 8.816], [7.638, 0.408, 11.721], [5.438, 9.182, 6.644], [8.047, 7.608, 6.365], [8.058, 1.578, 7.011], [2.637, 2.042, 11.646], [3.67, 8.12, 10.412], [2.16, 9.079, 7.777], [0.265, 2.458, 6.817], [9.608, 6.411, 8.599], [4.755, 3.789, 8.368], [7.036, 3.95, 9.874], [2.822, 4.273, 12.958], [0.182, 10.345, 11.085], [3.973, 8.956, 5.969], [9.219, 4.067, 11.505], [6.451, 1.424, 6.889], [7.694, 2.016, 11.501], [5.024, 0.288, 15.154], [10.213, 9.863, 7.447], [9.646, 5.622, 11.646], [1.269, 3.944, 10.706], [1.187, 9.284, 5.37], [5.445, 6.018, 9.586], [3.131, 2.551, 13.131], [9.506, 5.06, 7.701], [9.45, 6.248, 10.181], [1.983, 4.991, 11.694], [5.422, 9.258, 8.287], [1.712, 4.614, 7.427], [3.032, 2.526, 6.694], [6.487, 8.022, 6.238], [5.645, 2.652, 6.176], [3.922, 6.647, 9.77], [9.346, 2.083, 6.151], [3.34, 6.514, 8.268], [2.411, 8.58, 6.242], [6.914, 4.845, 7.435], [6.738, 0.272, 13.077], [8.411, 7.38, 7.974], [0.084, 9.391, 9.812], [9.18, 10.261, 11.818], [1.526, 2.372, 10.483], [0.404, 7.352, 8.371], [8.251, 6.157, 5.652], [1.647, 2.975, 7.449], [6.047, 0.08, 6.085], [3.348, 9.53, 11.215], [5.942, 1.275, 8.421], [7.683, 3.586, 11.306], [10.173, 9.781, 5.826], [5.586, 10.477, 9.38], [8.738, 3.546, 5.667], [4.192, 0.084, 10.252], [0.667, 8.96, 8.391], [6.855, 4.513, 12.409], [1.737, 9.889, 11.508], [4.707, 2.158, 13.229], [2.014, 5.654, 16.267], [2.08, 4.4, 22.228], [9.077, 4.393, 22.234], [0.328, 0.258, 21.936], [0.333, 6.983, 23.329], [5.61, 6.901, 17.356], [5.54, 9.478, 20.102], [7.331, 5.508, 21.949], [7.37, 7.769, 19.687], [7.331, 0.259, 21.943], [5.582, 5.839, 23.76], [0.312, 2.98, 21.745], [3.829, 1.73, 23.329], [8.847, 5.338, 16.092], [2.078, 0.59, 23.746], [9.728, 7.438, 15.256], [5.577, 3.028, 23.713], [2.143, 1.483, 20.011], [2.088, 8.283, 23.692], [3.847, 8.232, 21.74], [0.324, 1.731, 23.328], [7.323, 6.198, 18.156], [3.838, 6.985, 23.328], [0.29, 6.501, 17.99], [9.084, 8.28, 23.706], [5.587, 6.938, 19.808], [2.084, 5.843, 23.752], [2.072, 3.03, 23.695], [5.583, 9.645, 22.224], [9.126, 5.22, 18.367], [9.08, 0.585, 23.754], [3.832, 0.259, 21.934], [5.588, 8.281, 23.704], [7.284, 2.598, 19.598], [5.611, 10.29, 18.321], [5.583, 4.394, 22.236], [9.089, 4.077, 20.101], [3.904, 2.87, 19.608], [0.31, 3.984, 18.13], [3.752, 9.209, 14.646], [5.574, 0.585, 23.752], [9.142, 1.547, 19.892], [7.781, 3.564, 17.952], [7.327, 1.731, 23.336], [5.218, 7.754, 15.227], [9.079, 9.644, 22.227], [5.486, 1.579, 19.39], [9.086, 5.838, 23.758], [3.837, 2.98, 21.747], [6.77, 2.293, 14.839], [3.835, 5.507, 21.944], [0.241, 7.899, 19.552], [2.283, 9.566, 19.947], [5.583, 3.957, 20.078], [2.107, 4.099, 20.1], [9.07, 3.028, 23.712], [7.325, 2.978, 21.751], [2.081, 9.649, 22.22], [2.642, 7.523, 14.514], [0.329, 5.506, 21.943], [3.825, 7.82, 19.626], [2.018, 6.902, 19.74], [0.36, 2.676, 19.626], [9.053, 9.331, 20.042], [9.126, 6.732, 19.861], [6.962, 8.732, 17.968], [2.043, 5.231, 18.244], [2.238, 9.891, 15.737], [0.327, 8.23, 21.743], [7.335, 6.985, 23.335], [9.276, 0.119, 18.453], [7.337, 8.229, 21.746], [7.06, 3.994, 16.006], [3.416, 0.514, 18.323], [0.359, 1.31, 17.944], [2.398, 2.217, 14.509], [4.396, 8.627, 17.801], [1.069, 7.799, 16.15], [8.75, 6.621, 15.587], [3.509, 5.624, 14.852], [6.26, 6.509, 13.47], [6.343, 7.18, 14.669], [5.331, 5.269, 16.08], [3.882, 6.19, 18.19], [2.584, 0.317, 19.415], [0.064, 9.072, 17.92], [3.1, 3.329, 17.811], [7.227, 5.772, 12.799], [7.438, 0.812, 18.062], [7.403, 7.12, 15.505], [8.487, 6.288, 12.613], [2.196, 1.455, 16.591]]}, "structure_after_r2SCAN": {"cell_angstrom": [10.5, 10.5, 29.0], "elements": "O O O O O O Si Si Si O O O Si O Si Si Si Si O O O O O Si O O O Si O O Si O O O Si O O O Si O O Si O O O O O Si Si O Si O O O O O Si O O Si O Si O Si Si Si O O Si O O O O Hf Hf O Hf Hf O O Hf O O O Hf O O O O O O O Hf O Hf O O O O O Hf Hf O O O Hf Hf Hf O Hf O Hf O O O Hf O Hf O O O O O Hf O O O O O Hf O O Hf O Hf O O O Hf O O Hf Hf O Dy O O O O Dy B Dy O B O O B O O B O O O Dy", "tags": "11001100000011010001100001110101101101101100000100001011100001010101011112222112122221212122212121222122211211112112121221211112221211111111221211111111111111111111", "positions_angstrom": [[0.769, 5.74, 12.203], [3.184, 5.723, 10.838], [2.245, 6.961, 6.027], [9.739, 0.756, 5.24], [0.381, 1.405, 10.905], [6.896, 10.209, 10.386], [4.377, 3.445, 6.808], [8.325, 4.834, 6.588], [2.793, 5.748, 6.955], [3.972, 4.904, 6.176], [1.731, 2.239, 8.878], [9.006, 8.667, 5.568], [6.023, 1.255, 14.0], [4.108, 9.542, 12.681], [6.05, 4.673, 8.816], [7.719, 0.335, 11.664], [5.438, 9.182, 6.644], [8.047, 7.608, 6.365], [8.058, 1.578, 7.011], [2.862, 1.983, 11.444], [3.722, 8.105, 10.416], [2.16, 9.079, 7.777], [0.265, 2.458, 6.817], [9.608, 6.411, 8.599], [4.755, 3.789, 8.368], [7.059, 3.918, 9.831], [2.987, 4.149, 12.824], [0.281, 10.312, 11.133], [3.973, 8.956, 5.969], [9.3, 3.96, 11.413], [6.451, 1.424, 6.889], [7.743, 1.939, 11.409], [5.219, 0.394, 15.151], [10.213, 9.863, 7.447], [9.771, 5.5, 11.592], [1.349, 3.897, 10.692], [1.187, 9.284, 5.37], [5.481, 6.03, 9.564], [3.318, 2.443, 12.94], [9.506, 5.06, 7.701], [9.549, 6.18, 10.162], [2.088, 4.93, 11.662], [5.422, 9.258, 8.287], [1.712, 4.614, 7.427], [3.032, 2.526, 6.694], [6.487, 8.022, 6.238], [5.645, 2.652, 6.176], [3.958, 6.649, 9.755], [9.346, 2.083, 6.151], [3.34, 6.514, 8.268], [2.411, 8.58, 6.242], [6.914, 4.845, 7.435], [6.836, 0.18, 13.02], [8.411, 7.38, 7.974], [0.171, 9.426, 9.816], [9.26, 10.213, 11.809], [1.613, 2.334, 10.468], [0.404, 7.352, 8.371], [8.251, 6.157, 5.652], [1.647, 2.975, 7.449], [6.047, 0.08, 6.085], [3.435, 9.514, 11.23], [5.942, 1.275, 8.421], [7.751, 3.509, 11.231], [10.173, 9.781, 5.826], [5.626, 10.464, 9.374], [8.738, 3.546, 5.667], [4.244, 0.063, 10.236], [0.667, 8.96, 8.391], [6.943, 4.446, 12.341], [1.82, 9.824, 11.561], [4.902, 2.142, 13.112], [2.267, 5.373, 15.836], [2.509, 4.203, 21.761], [9.506, 4.197, 21.768], [0.757, 0.062, 21.47], [0.762, 6.786, 22.863], [6.036, 6.82, 16.957], [5.968, 9.287, 19.633], [7.76, 5.312, 21.483], [7.808, 7.603, 19.226], [7.76, 0.063, 21.477], [6.012, 5.643, 23.294], [0.742, 2.783, 21.279], [4.258, 1.534, 22.862], [9.496, 5.202, 15.674], [2.507, 0.394, 23.28], [10.145, 7.368, 14.778], [6.006, 2.831, 23.247], [2.517, 1.309, 19.619], [2.517, 8.086, 23.226], [4.276, 8.036, 21.274], [0.754, 1.535, 22.862], [7.801, 6.062, 17.64], [4.267, 6.789, 22.862], [0.746, 6.346, 17.597], [9.513, 8.084, 23.24], [5.982, 6.779, 19.176], [2.513, 5.647, 23.286], [2.501, 2.833, 23.229], [6.013, 9.448, 21.758], [9.585, 5.062, 17.932], [9.509, 0.388, 23.287], [4.262, 0.063, 21.468], [6.017, 8.085, 23.237], [7.736, 2.45, 19.127], [6.051, 10.179, 17.863], [6.012, 4.198, 21.77], [9.514, 3.885, 19.642], [4.353, 2.65, 19.158], [0.746, 3.805, 17.704], [4.168, 9.112, 14.599], [6.004, 0.388, 23.285], [9.549, 1.355, 19.446], [8.219, 3.441, 17.478], [7.756, 1.535, 22.87], [5.893, 7.939, 15.028], [9.508, 9.448, 21.76], [5.974, 1.398, 19.005], [9.515, 5.641, 23.291], [4.266, 2.784, 21.281], [7.054, 2.298, 14.595], [4.264, 5.31, 21.478], [0.662, 7.731, 19.132], [2.713, 9.406, 19.484], [6.002, 3.787, 19.6], [2.554, 3.916, 19.64], [9.5, 2.832, 23.245], [7.754, 2.781, 21.284], [2.511, 9.452, 21.754], [3.249, 7.351, 14.358], [0.759, 5.309, 21.477], [4.213, 7.711, 19.14], [2.451, 6.746, 19.355], [0.762, 2.494, 19.191], [9.456, 9.148, 19.589], [9.55, 6.553, 19.428], [7.404, 8.596, 17.522], [2.462, 5.062, 17.833], [2.561, 9.689, 15.542], [0.756, 8.034, 21.277], [7.765, 6.788, 22.869], [9.675, -0.056, 18.002], [7.766, 8.033, 21.279], [7.563, 4.08, 15.576], [3.897, 0.448, 17.998], [0.773, 1.124, 17.538], [2.506, 1.992, 14.214], [4.794, 8.578, 17.315], [1.459, 7.604, 15.796], [9.26, 6.441, 15.107], [3.883, 5.37, 14.611], [6.364, 6.613, 13.089], [6.746, 7.168, 14.307], [5.753, 5.214, 15.679], [4.17, 6.187, 17.589], [3.009, 0.179, 19.023], [0.455, 8.885, 17.489], [3.571, 3.189, 17.363], [7.314, 5.744, 12.589], [7.872, 0.681, 17.574], [7.858, 6.698, 14.963], [8.607, 6.178, 12.507], [2.587, 1.301, 16.272]]}, "notes_on_the_results": {"known_limit": "Where our DFT code holds a lanthanide's 4f shell in the core, it uses pslibrary's PAW files with an added f projector. That projector was set by agreement with VASP, so a repeat in VASP isn't wholly independent. "}, "run_times": ["melt and quench of 2 cells with the learned potential PET-MAD, 64 runs (164 atoms): 2,063 to 5,415 s each on 4 vCPUs (AMD EPYC, Intel Xeon).", "r²SCAN relaxation in our DFT code, 128 runs (164 atoms): 121 to 945 s each on 16 vCPUs (AMD EPYC, Intel Xeon).", "HSE06 single point in our DFT code, 4 runs (164 atoms): 488 to 1,310 s each on 16 vCPUs (AMD EPYC, Intel Xeon)."]}